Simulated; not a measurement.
{"formula": "CaZrSiO5", "space_group": "C2/c", "property": "surface energy and band edges", "of": {"face": "(1 1 -1)", "terminations": ["O, with Zr at 0.79 Å beneath it as cut", "Ca, with O at 0.75 Å beneath it as cut"]}, "method": {"name": "r²SCAN on a slab", "program": "dft"}, "notes": ["The cut isn't flat, but goes round some atoms.", "The cut breaks 12.0 Ca–O (2.21 to 2.83 Å) and 7.2 Zr–O (2.01 to 2.15 Å) bonds per nm², for the two new faces together.", "The slab's two sides differ, so its energy and stress are their means, and any pair of numbers is in the order of the terminations.", "The slab is bare and stoichiometric. A learned potential (PET-OMat) chose its cut and starting positions, from which r²SCAN relaxed it, with its middle held.", "The remaining notes are on the crystal's structure and ground state.", "The gap in r²SCAN is typically 20 to 30% too narrow, by our tests."], "caution": "Some of these results are doubtful; see the notes after them.", "values": {"mean_surface_energy_J_per_m2": null, "ionisation_energy_eV": null, "electron_affinity_eV": null}, "structure": {"cell": {"a": 6.745, "b": 8.947, "c": 7.383, "beta": 113.17}, "sites": [["Ca", "4e", 0, 0.3353, 0.25], ["Zr", "4a", 0, 0, 0], ["Si", "4e", 0, 0.6792, 0.25], ["O", "4e", 0, 0.0881, 0.25], ["O", "8f", 0.1081, 0.2147, 0.6318], ["O", "8f", 0.1734, 0.4343, 0.9072]], "relaxed_in": "r²SCAN", "starting_structure": "a calculated one from the Alexandria database", "slab": {"atoms": 80, "thickness_A": 24.5, "surface_cell": {"a": 5.6, "b": 7.8, "gamma": 72.8}}}, "ground_state": {"method": "r²SCAN", "program": "dft", "energy_above_hull_meV_per_atom": 21, "magnetic_order": "none"}, "notes_on_the_results": {"notes": ["More than 3.5 Å below the face, neighbouring atoms move 0.6 Å against each other as the slab relaxes, so it may no longer be a piece of this crystal. So its figures are unreliable, and none is given as a value."], "on_the_method": {"known_error": "None applies, since it gives no value."}}, "run_times": {"this_property": ["The learned potential PET-OMat, first guess at the structure, which DFT may not use (16 atoms): 6 s on 4 vCPUs (AMD EPYC).", "The learned potential PET-OMat, screening and relaxations of candidate slabs, 3 runs (at most 128 atoms): from 2.8 min (1 face) to 17 min (15 faces) on 16 vCPUs (AMD EPYC), summing to 24 min.", "r²SCAN relaxation in a fixed cell, 8 runs (cell with vacuum): from 23 s (48 atoms, 9 k-points, 7 steps) to 96 s (80 atoms, 9 k-points, 10 steps) on 16 vCPUs (Intel Xeon), summing to 6.5 min.", "r²SCAN single point, 11 runs (cell with vacuum): from 14 s (48 atoms, 6 k-points) to 73 s (80 atoms, 12 k-points) on 16 vCPUs (Intel Xeon), summing to 6.8 min.", "r²SCAN single point, 3 runs (16 atoms): from 13 s to 25 s (both of those: 60 k-points) on 4 vCPUs (Intel Xeon), summing to 53 s.", "r²SCAN single point with band energies, 4 runs (cell with vacuum): from 71 s (64 atoms, 12 k-points, bands at 29 k-points) to 2.8 min (80 atoms, 12 k-points, bands at 29 k-points) on 16 vCPUs (Intel Xeon), summing to 6.9 min.", "r²SCAN single point with band energies, 2 runs (16 atoms, bands at 1 k-point): 7 s (30 k-points) and 7 s (45 k-points) on 4 vCPUs (Intel Xeon).", "HSE06 single point with band energies (16 atoms, 30 k-points, bands at 2 k-points): 20 s on 16 vCPUs (Intel Xeon).", "HSE06 single point, 2 runs (cell with vacuum): 58 s (48 atoms, 6 k-points) and 95 s (64 atoms, 4 k-points) on 16 vCPUs (Intel Xeon).", "Together these used 13 vCPU-hours.", "These runs were for 4 cuts of its faces together."]}}